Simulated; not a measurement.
{"formula": "NaCeP2O7", "space_group": "Pnma", "property": "orbital make-up of the electronic states", "method": {"name": "r²SCAN+U (U = 1 eV on Ce), with Löwdin's projections of the states", "program": "dft", "known_error": "We haven't tested it with a U on an f shell, and without a U another choice of orbitals often changes a share by 10 to 60% of itself, and typically moves a centre by 0.1 eV, or by 0.3 for an early metal's d and 0.7 for a metal's p."}, "notes": ["The DFT code projects the states on free atoms' orbitals, made orthogonal by Löwdin's method, and our own script averages over energy, so counts and shares are approximate.", "A shell's centre is the mean energy of the middle 80% of its filled states, over all its element's atoms, and its marks are the means around their 10% and 90% points. Its count includes its share of the bonds, so a formally empty shell has one too.", "Energies are from the valence-band top, and states are counted down to −12 eV. A shell may have gaps between its marks, so its centre is a mean and needn't be a level. Weight in a distant band can pull a mark far out, and the centre too.", "The U lowers the filled states of the shell that it acts on and raises the empty ones, so these figures depend on its size.", "The shares of the highest filled and the lowest empty state are means over any states that are degenerate with them. Those within 0.3 eV can differ, since a flatter band nearby can outweigh that state.", "The rest of the states lies in shells that aren't named, such as most elements' outer s, or in no orbital, as between the atoms. Most metals' empty p shells aren't projected on, so their neighbours' counts and shares take in part of that weight.", "The d shell of Ce is wide enough to take in part of the neighbours' states, so its weight in the filled states can be too high.", "These states are calculated without spin–orbit coupling, which would split Ce 4f.", "The remaining notes are on the crystal's structure and ground state.", "In our tests on UO₂, CeO₂ and CeF₃, the gap in r²SCAN+U was about 1 to 3 eV too narrow (against the measured gaps in Chen and Kaltsoyannis, J. Phys. Chem. C 126, 11426, 2022; Lukens et al., Chemical Science, 2023; and Itoh et al., Journal of Luminescence, 2009).", "r²SCAN+U can choose the wrong magnetic order, or give one to a crystal that really has none."], "caution": "Some of these results are doubtful; see the notes after them.", "values": {"filled_shells": {"Ce 5d": {"electrons_per_atom": 1.1, "centre_eV": -5.75, "lower_mark_eV": -8.4, "upper_mark_eV": -3.3}, "Ce 4f": {"electrons_per_atom": 1.2, "centre_eV": -0.26, "lower_mark_eV": -3.6, "upper_mark_eV": 0.0}, "P 3p": {"electrons_per_atom": 1.1, "centre_eV": -7.43, "lower_mark_eV": -10.8, "upper_mark_eV": -5.0}, "O 2p": {"electrons_per_atom": 5.0, "centre_eV": -5.01, "lower_mark_eV": -8.4, "upper_mark_eV": -3.0}}, "shares_within_0.3_eV_of_the_valence_band_top_percent": {"Ce 4f": 98, "O 2p": 2}, "shares_within_0.3_eV_of_the_conduction_band_bottom_percent": {"Ce 4f": 98, "O 2p": 1, "the rest": 1}, "shares_of_the_highest_filled_state_percent": {"Ce 4f": 97, "O 2p": 2}, "shares_of_the_lowest_empty_state_percent": {"Ce 4f": 99}, "other_spins_edge_below_the_valence_band_top_eV": 2.36, "other_spins_edge_above_the_conduction_band_bottom_eV": 0.88, "top_and_bottom_have_opposite_spins": false}, "structure": {"cell": {"a": 8.594, "b": 5.3, "c": 12.707}, "sites": [["Na", "4c", 0.1183, 0.25, 0.0781], ["Ce", "4c", 0.1845, 0.25, 0.7635], ["P", "4c", 0.0142, 0.25, 0.3184], ["P", "4c", 0.2649, 0.25, 0.4671], ["O", "4c", 0.0824, 0.25, 0.4357], ["O", "4c", 0.2655, 0.25, 0.5859], ["O", "4c", 0.3394, 0.25, 0.1767], ["O", "8d", 0.0704, 0.0077, 0.2652], ["O", "8d", 0.1608, 0.5136, 0.9217]], "relaxed_in": "r²SCAN+U (U = 1 eV on Ce)", "starting_structure": "a calculated one from the Materials Project"}, "ground_state": {"method": "r²SCAN+U", "program": "dft", "energy_above_hull_meV_per_atom": 1, "magnetic_order": "ferromagnetic", "kind_of_order_is_decided_in_this_method": false}, "notes_on_the_results": {"notes": ["What a shell has below the lowest energy that is counted, as in the 2s bands of N, O and F, is left out, so its count can be short. That limit may run through a band here, so the marks and centres of P 3p may depend on it.", "The remaining notes are on the crystal's structure and ground state.", "The magnetic order is undecided, since the lowest states are too close to rank with confidence.", "The gap depends on the order: in r²SCAN+U and on the same k-points, another state, with opposed spins and no net moment, has a gap that is 0.07 eV wider.", "The electrons with a U may settle in several states, and this is the lowest that a search found in this cell."]}, "run_times": {"this_property": ["r²SCAN+U single point with density of states (44 atoms, 45 k-points, 385-point k-mesh for the density of states, spin-polarised): 3.9 min on 16 vCPUs (AMD EPYC)."]}}